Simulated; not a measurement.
{"material": "amorphous Hf₀.₅Zr₀.₅O₁.₇₁N₀.₁₉ on Si", "family": "amorphous insulators on silicon, germanium and other cubic channels", "design": {"channel": "Si", "host": "Hf", "guest": "Zr", "share": 0.5, "nitrogen": 0.1}, "what": "one periodic stack of amorphous Hf₀.₅Zr₀.₅O₁.₇₁N₀.₁₉ and Si(001), with two interfaces", "formula": "Hf19Zr19N8O80Si88", "method": "A stack is periodic, with two abrupt interfaces on Si(001), and has no native oxide, interlayer, hydrogen or fixed charge. The insulator has just enough extra anions to take the electrons of the faces' cut bonds. The insulator was melted and quenched between the faces by the learned potential PET-MAD, with every mass set to 25 u, under restraints that keep the channel whole, its back bonds free of anions, the anions apart and the film unpolarised. Then r²SCAN relaxed it for up to about eight steps at one k-point, with the channel's inner planes held, and lined up the two sides by the potentials at their atoms. The insulator's edges are medians over 6 cells of the glass alone, which PET-MAD quenched and r²SCAN relaxed. They are from PBE0 with 1/ε∞ of exact exchange, in one snapshot of PET-MAD's zero-point and 300 K vibrations. The channel's edges are HSE06's at r²SCAN's lattice, with the valence edge raised as spin–orbit coupling raises r²SCAN's. The code is our DFT code, but for the channel's lattice and spin–orbit shift and the glass's ε∞, which are VASP's.", "check_against_measurements": {"summary": "This method failed its check, against internal photoemission from one group on 12 channels and photoemission from seven groups on silicon. Between channels, a change in the insulator's conduction edge over the channel's valence edge was 0.68 eV off (root mean square), where 0.5 was allowed and predicting no change gives 0.70. A change of insulator was 0.69 eV off for electrons, against 0.64, and 0.87 for holes, against 0.92. Without silica, both were about twice as far off as predicting no change. Against internal photoemission, the conduction edges of insulators other than silica lay 0.5 eV too low on silicon, on average, and 0.5 eV too high on germanium. Barriers for holes were 0.7 eV too high on average, and Al₂O₃'s and HfO₂'s on silicon 0.9 to 2.3 eV too high. Nine of the alloy channels weren't compared, SiGe among them. The channel's gap, which the barrier for electrons subtracts, is unchecked, as are the density, the permittivity and the bonds.", "properties": {}}, "caveats": ["The potential feels no long-range field, and it sets where the ions near the interface end up, and so the interface's dipole. Melting eight pairs again in r²SCAN moved their mean barriers by up to 0.7 eV, and the standard errors leave that out.", "A stack has a gap if r²SCAN gives it over 0.3 eV at its one k-point. The others are averaged in, and the mean is unsound if they are the majority.", "By our own rule, a cell is partly crystallised if its cations' strongest Bragg peak is over half a perfect crystal's. Glassy ones have 0.15 to 0.4 of it, and some lie between.", "The hybrid's gaps of these glasses can miss those of real films by about 2 eV either way. Silica's is 9.9 eV against a measured 8.9 (Afanas'ev and Stesmans, 2000)."], "against_photoemission": "This very pair wasn't compared. In the check's Al₂Hf₂O₇ on Si, the insulator's conduction edge over the channel's valence edge is 0.76 eV below one group's measured value, and the barrier for holes is 1.77 eV above one group's measured value. In the check's HfO₂ on Si, the insulator's conduction edge over the channel's valence edge is 0.65 eV below the median of 3 series of measurements (whose values span 0.1 eV), and the barrier for holes is 1.12 eV above the median of 6 series of measurements (whose values span 0.6 eV). In the check's Hf₀.₇Si₀.₃O₂ on Si, the insulator's conduction edge over the channel's valence edge is 0.37 eV below the median of 2 series of measurements (whose values span 0.5 eV), and the barrier for holes is 1.20 eV above the median of 2 series of measurements (whose values span 0.6 eV). In the check's Hf₀.₉Si₀.₁O₂ on Si, the insulator's conduction edge over the channel's valence edge is 0.25 eV below one group's measured value, and the barrier for holes is 0.63 eV above one group's measured value. In the check's ZrO₂ on Si, the insulator's conduction edge over the channel's valence edge is 0.57 eV below the median of 3 series of measurements (whose values span 1.0 eV), and the barrier for holes is 0.30 eV above the median of 3 series of measurements (whose values span 0.6 eV). Nitrogen moves the valence edge, and this design may miss by another amount.", "this_stack": {"electron_barrier_ev": 0.576, "hole_barrier_ev": 3.187, "r2scan_gap_at_one_k_point_ev": 0.816}, "mean_of_all_stacks": {"electron_barrier_ev": 0.899, "hole_barrier_ev": 2.864, "percent_with_a_gap": 100.0}, "partly_crystallised": false, "strongest_bragg_peak_of_the_cations": 0.287, "mean_atom_of_the_channel_faces": {"bonds_to_insulator_anions": 2.0, "bonds_to_insulator_cations": 0.0, "bonds_along_the_face": 0.0, "share_with_under_four_bonds": 0.0}, "largest_force_left_ev_angstrom": 0.455, "quench_ps": 14.1, "structure_from_learned_potential": {"lattice_angstrom": [[10.88, 0.0, 0.0], [0.0, 10.88, 0.0], [0.0, 0.0, 29.822]], "sites_fractional": [["Si", 0.0234, 0.0389, 0.4602], ["Si", 0.2493, 0.209, 0.4563], ["Si", 0.9962, 0.465, 0.4594], ["Si", 0.2798, 0.7743, 0.455], ["Si", 0.4879, 0.9727, 0.4501], ["Si", 0.7825, 0.2666, 0.4589], ["Si", 0.5112, 0.5288, 0.4566], ["Si", 0.7204, 0.7339, 0.4685], ["Si", 0.138, 0.3652, 0.4117], ["Si", 0.3793, 0.113, 0.4058], ["Si", 0.1236, 0.8817, 0.4155], ["Si", 0.3812, 0.6337, 0.4069], ["Si", 0.6266, 0.3753, 0.4167], ["Si", 0.8871, 0.1342, 0.4088], ["Si", 0.6359, 0.8653, 0.4107], ["Si", 0.8782, 0.6255, 0.4212], ["Si", 0.0076, 0.2553, 0.3631], ["Si", 0.2449, 0.9948, 0.3639], ["Si", 0.998, 0.7505, 0.37], ["Si", 0.2524, 0.501, 0.3656], ["Si", 0.5039, 0.2533, 0.3666], ["Si", 0.7558, 0.0024, 0.3665], ["Si", 0.5066, 0.7541, 0.3626], ["Si", 0.7522, 0.5031, 0.3694], ["Si", 0.125, 0.125, 0.3192], ["Si", 0.375, 0.375, 0.3192], ["Si", 0.125, 0.625, 0.3192], ["Si", 0.375, 0.875, 0.3192], ["Si", 0.625, 0.125, 0.3192], ["Si", 0.875, 0.375, 0.3192], ["Si", 0.625, 0.625, 0.3192], ["Si", 0.875, 0.875, 0.3192], ["Si", 0.0, 0.0, 0.2736], ["Si", 0.25, 0.25, 0.2736], ["Si", 0.0, 0.5, 0.2736], ["Si", 0.25, 0.75, 0.2736], ["Si", 0.5, 0.0, 0.2736], ["Si", 0.75, 0.25, 0.2736], ["Si", 0.5, 0.5, 0.2736], ["Si", 0.75, 0.75, 0.2736], ["Si", 0.125, 0.375, 0.228], ["Si", 0.375, 0.125, 0.228], ["Si", 0.125, 0.875, 0.228], ["Si", 0.375, 0.625, 0.228], ["Si", 0.625, 0.375, 0.228], ["Si", 0.875, 0.125, 0.228], ["Si", 0.625, 0.875, 0.228], ["Si", 0.875, 0.625, 0.228], ["Si", 0.0, 0.25, 0.1824], ["Si", 0.25, 0.0, 0.1824], ["Si", 0.0, 0.75, 0.1824], ["Si", 0.25, 0.5, 0.1824], ["Si", 0.5, 0.25, 0.1824], ["Si", 0.75, 0.0, 0.1824], ["Si", 0.5, 0.75, 0.1824], ["Si", 0.75, 0.5, 0.1824], ["Si", 0.125, 0.125, 0.1368], ["Si", 0.375, 0.375, 0.1368], ["Si", 0.125, 0.625, 0.1368], ["Si", 0.375, 0.875, 0.1368], ["Si", 0.625, 0.125, 0.1368], ["Si", 0.875, 0.375, 0.1368], ["Si", 0.625, 0.625, 0.1368], ["Si", 0.875, 0.875, 0.1368], ["Si", 0.9998, 0.998, 0.0904], ["Si", 0.2515, 0.2503, 0.0887], ["Si", 0.0019, 0.5014, 0.0907], ["Si", 0.2527, 0.7466, 0.0904], ["Si", 0.5008, 0.0016, 0.0899], ["Si", 0.7461, 0.2498, 0.0919], ["Si", 0.4997, 0.4974, 0.089], ["Si", 0.753, 0.7492, 0.0888], ["Si", 0.1247, 0.3771, 0.0435], ["Si", 0.3792, 0.1279, 0.0416], ["Si", 0.1259, 0.8716, 0.0452], ["Si", 0.3766, 0.6213, 0.0419], ["Si", 0.6177, 0.3635, 0.0433], ["Si", 0.8691, 0.1236, 0.0473], ["Si", 0.6282, 0.8775, 0.0437], ["Si", 0.885, 0.6277, 0.0424], ["Si", 0.9755, 0.2643, 0.0028], ["Si", 0.2704, 0.9772, 0.0017], ["Si", 0.0321, 0.737, 0.9922], ["Si", 0.2292, 0.5183, 0.9956], ["Si", 0.5175, 0.2239, 0.9887], ["Si", 0.7316, 0.024, 0.9976], ["Si", 0.4834, 0.7717, 0.9989], ["Si", 0.7707, 0.4724, 0.0064], ["Hf", 0.0014, 0.4864, 0.8387], ["Hf", 0.9221, 0.6626, 0.7605], ["O", 0.1477, 0.0544, 0.6021], ["O", 0.5637, 0.1008, 0.6666], ["O", 0.2783, 0.0463, 0.8173], ["O", 0.8477, 0.0168, 0.5865], ["N", 0.0566, 0.6719, 0.8114], ["O", 0.216, 0.8296, 0.6414], ["O", 0.8776, 0.8563, 0.8306], ["O", 0.3373, 0.1965, 0.6572], ["Zr", 0.3525, 0.9514, 0.7656], ["Zr", 0.6265, 0.1218, 0.8993], ["O", 0.2319, 0.8209, 0.7839], ["Zr", 0.7903, 0.2096, 0.8152], ["O", 0.6218, 0.0625, 0.575], ["O", 0.5543, 0.3289, 0.5666], ["Zr", 0.0554, 0.8814, 0.8069], ["O", 0.131, 0.6261, 0.9813], ["O", 0.2267, 0.201, 0.8818], ["O", 0.7354, 0.938, 0.7009], ["O", 0.4345, 0.44, 0.6458], ["Hf", 0.4007, 0.542, 0.7195], ["O", 0.058, 0.1683, 0.6949], ["N", 0.7622, 0.0454, 0.7777], ["O", 0.6977, 0.3774, 0.7974], ["O", 0.5581, 0.0371, 0.4928], ["O", 0.7672, 0.5392, 0.596], ["Zr", 0.7304, 0.7226, 0.5826], ["O", 0.655, 0.3809, 0.6603], ["O", 0.1582, 0.2674, 0.7728], ["O", 0.2933, 0.6011, 0.5872], ["Hf", 0.3055, 0.0094, 0.6346], ["O", 0.9807, 0.9586, 0.6652], ["O", 0.0294, 0.0536, 0.7784], ["O", 0.2703, 0.0097, 0.707], ["O", 0.7142, 0.2938, 0.8948], ["O", 0.7378, 0.7301, 0.7673], ["Hf", 0.1104, 0.1602, 0.8282], ["O", 0.0088, 0.2093, 0.9535], ["N", 0.5361, 0.8957, 0.7551], ["O", 0.7381, 0.1883, 0.5028], ["Zr", 0.2412, 0.6593, 0.827], ["O", 0.3401, 0.5893, 0.7779], ["O", 0.179, 0.3702, 0.6902], ["O", 0.8836, 0.3713, 0.4743], ["O", 0.0065, 0.6328, 0.699], ["Zr", 0.3827, 0.7187, 0.6296], ["O", 0.2466, 0.3674, 0.571], ["O", 0.9219, 0.9932, 0.4967], ["Hf", 0.7584, 0.0097, 0.5254], ["O", 0.8244, 0.5812, 0.8278], ["O", 0.2797, 0.4533, 0.95], ["O", 0.9523, 0.4731, 0.7678], ["Zr", 0.0468, 0.7939, 0.6659], ["O", 0.8092, 0.9708, 0.9557], ["O", 0.4964, 0.6858, 0.687], ["O", 0.4267, 0.1381, 0.7526], ["O", 0.6825, 0.8237, 0.635], ["Zr", 0.7427, 0.4016, 0.7235], ["Hf", 0.2556, 0.2007, 0.7185], ["Hf", 0.5011, 0.2766, 0.676], ["O", 0.4518, 0.0042, 0.897], ["O", 0.2418, 0.6994, 0.4996], ["Hf", 0.8924, 0.279, 0.9078], ["O", 0.5716, 0.7497, 0.8306], ["O", 0.3411, 0.2372, 0.5003], ["N", 0.9685, 0.286, 0.8429], ["Hf", 0.228, 0.4578, 0.631], ["O", 0.7063, 0.5369, 0.9641], ["O", 0.5742, 0.5102, 0.7501], ["Zr", 0.978, 0.121, 0.6234], ["O", 0.2769, 0.6054, 0.6747], ["O", 0.8219, 0.1339, 0.6651], ["O", 0.9202, 0.4713, 0.8999], ["O", 0.6195, 0.258, 0.7306], ["N", 0.1341, 0.1312, 0.4854], ["O", 0.5301, 0.7418, 0.9478], ["Zr", 0.5086, 0.8254, 0.8898], ["Hf", 0.6566, 0.7637, 0.7046], ["O", 0.1832, 0.4945, 0.8571], ["Zr", 0.5098, 0.3027, 0.7912], ["Hf", 0.7039, 0.014, 0.6337], ["Zr", 0.1878, 0.1921, 0.5525], ["O", 0.4615, 0.2625, 0.9375], ["O", 0.4172, 0.3725, 0.8408], ["Hf", 0.7609, 0.5756, 0.9037], ["O", 0.4162, 0.4923, 0.4971], ["N", 0.075, 0.9792, 0.8661], ["Hf", 0.5899, 0.4682, 0.6046], ["O", 0.8244, 0.1046, 0.878], ["O", 0.3841, 0.8771, 0.4698], ["O", 0.9708, 0.8413, 0.7393], ["O", 0.607, 0.5417, 0.8713], ["O", 0.7653, 0.6009, 0.6984], ["N", 0.6281, 0.1207, 0.9712], ["O", 0.8666, 0.3649, 0.9845], ["Zr", 0.9092, 0.0431, 0.724], ["O", 0.0031, 0.8051, 0.9451], ["O", 0.6189, 0.6215, 0.4769], ["O", 0.5511, 0.6478, 0.5919], ["Zr", 0.4984, 0.1706, 0.5389], ["Hf", 0.9061, 0.5512, 0.6445], ["Zr", 0.6114, 0.0577, 0.7351], ["Hf", 0.7047, 0.8828, 0.8104], ["Zr", 0.3268, 0.3465, 0.8985], ["O", 0.3951, 0.3506, 0.7291], ["Zr", 0.2588, 0.99, 0.8894], ["O", 0.9143, 0.7312, 0.6212], ["O", 0.5941, 0.1715, 0.8273], ["O", 0.6601, 0.9415, 0.8727], ["Zr", 0.2548, 0.5302, 0.5256], ["O", 0.3221, 0.7992, 0.8718], ["O", 0.3734, 0.8718, 0.9896], ["Hf", 0.0239, 0.3392, 0.7271], ["O", 0.4368, 0.8906, 0.6225], ["O", 0.8668, 0.2468, 0.7496], ["N", 0.7364, 0.8078, 0.5206], ["O", 0.0245, 0.2426, 0.5791], ["Hf", 0.6476, 0.5815, 0.8101], ["O", 0.0859, 0.491, 0.5022], ["O", 0.3594, 0.1067, 0.5748], ["O", 0.7885, 0.749, 0.9039], ["Hf", 0.8934, 0.9011, 0.9028], ["O", 0.2205, 0.0185, 0.9529], ["O", 0.0622, 0.5112, 0.6176], ["O", 0.8967, 0.3938, 0.6815]]}, "structure_after_r2scan": {"lattice_angstrom": [[10.88, 0.0, 0.0], [0.0, 10.88, 0.0], [0.0, 0.0, 29.822]], "sites_fractional": [["Si", 0.0198, 0.0414, 0.4598], ["Si", 0.2448, 0.2133, 0.4559], ["Si", 0.9917, 0.467, 0.4586], ["Si", 0.2776, 0.7757, 0.4538], ["Si", 0.4839, 0.9732, 0.4491], ["Si", 0.7784, 0.27, 0.4578], ["Si", 0.5094, 0.5315, 0.4558], ["Si", 0.7173, 0.736, 0.4659], ["Si", 0.1349, 0.3678, 0.4118], ["Si", 0.3758, 0.116, 0.4061], ["Si", 0.1208, 0.8831, 0.4159], ["Si", 0.3787, 0.6349, 0.4065], ["Si", 0.6233, 0.3771, 0.4164], ["Si", 0.8841, 0.1364, 0.4088], ["Si", 0.6327, 0.8682, 0.4096], ["Si", 0.8763, 0.6272, 0.4207], ["Si", 0.007, 0.2549, 0.3628], ["Si", 0.2438, 0.9946, 0.3639], ["Si", 0.998, 0.7508, 0.3694], ["Si", 0.2515, 0.5006, 0.3652], ["Si", 0.5028, 0.2532, 0.3662], ["Si", 0.7555, 0.0032, 0.3659], ["Si", 0.5053, 0.7536, 0.362], ["Si", 0.7514, 0.5034, 0.369], ["Si", 0.125, 0.125, 0.3192], ["Si", 0.375, 0.375, 0.3192], ["Si", 0.125, 0.625, 0.3192], ["Si", 0.375, 0.875, 0.3192], ["Si", 0.625, 0.125, 0.3192], ["Si", 0.875, 0.375, 0.3192], ["Si", 0.625, 0.625, 0.3192], ["Si", 0.875, 0.875, 0.3192], ["Si", 0.0, 0.0, 0.2736], ["Si", 0.25, 0.25, 0.2736], ["Si", 0.0, 0.5, 0.2736], ["Si", 0.25, 0.75, 0.2736], ["Si", 0.5, 0.0, 0.2736], ["Si", 0.75, 0.25, 0.2736], ["Si", 0.5, 0.5, 0.2736], ["Si", 0.75, 0.75, 0.2736], ["Si", 0.125, 0.375, 0.228], ["Si", 0.375, 0.125, 0.228], ["Si", 0.125, 0.875, 0.228], ["Si", 0.375, 0.625, 0.228], ["Si", 0.625, 0.375, 0.228], ["Si", 0.875, 0.125, 0.228], ["Si", 0.625, 0.875, 0.228], ["Si", 0.875, 0.625, 0.228], ["Si", 0.0, 0.25, 0.1824], ["Si", 0.25, 0.0, 0.1824], ["Si", 0.0, 0.75, 0.1824], ["Si", 0.25, 0.5, 0.1824], ["Si", 0.5, 0.25, 0.1824], ["Si", 0.75, 0.0, 0.1824], ["Si", 0.5, 0.75, 0.1824], ["Si", 0.75, 0.5, 0.1824], ["Si", 0.125, 0.125, 0.1368], ["Si", 0.375, 0.375, 0.1368], ["Si", 0.125, 0.625, 0.1368], ["Si", 0.375, 0.875, 0.1368], ["Si", 0.625, 0.125, 0.1368], ["Si", 0.875, 0.375, 0.1368], ["Si", 0.625, 0.625, 0.1368], ["Si", 0.875, 0.875, 0.1368], ["Si", 0.9975, 0.9997, 0.0903], ["Si", 0.25, 0.2507, 0.0893], ["Si", 0.0018, 0.5005, 0.0916], ["Si", 0.2489, 0.7491, 0.0904], ["Si", 0.4983, 0.0034, 0.0901], ["Si", 0.746, 0.2484, 0.0923], ["Si", 0.4977, 0.4987, 0.09], ["Si", 0.7503, 0.7519, 0.0898], ["Si", 0.1229, 0.3757, 0.0439], ["Si", 0.3733, 0.1282, 0.0414], ["Si", 0.1178, 0.8713, 0.0444], ["Si", 0.373, 0.6216, 0.0432], ["Si", 0.6134, 0.3623, 0.0453], ["Si", 0.8679, 0.1248, 0.0461], ["Si", 0.6235, 0.8781, 0.044], ["Si", 0.8791, 0.6254, 0.0454], ["Si", 0.97, 0.2711, 0.0026], ["Si", 0.2636, 0.9772, 0.0019], ["Si", 0.0215, 0.7247, 0.9962], ["Si", 0.2272, 0.5183, 0.9978], ["Si", 0.5147, 0.2264, 0.9903], ["Si", 0.7245, 0.0264, 0.9986], ["Si", 0.4758, 0.7721, 0.0006], ["Si", 0.7622, 0.4754, 0.01], ["Hf", 0.9938, 0.5011, 0.838], ["Hf", 0.9131, 0.6754, 0.7599], ["O", 0.144, 0.0555, 0.6015], ["O", 0.5609, 0.1114, 0.6645], ["O", 0.2862, 0.0672, 0.8168], ["O", 0.8422, 0.016, 0.5863], ["N", 0.045, 0.6886, 0.8127], ["O", 0.2209, 0.8346, 0.63], ["O", 0.8658, 0.8634, 0.8381], ["O", 0.3301, 0.2011, 0.6554], ["Zr", 0.344, 0.9617, 0.7656], ["Zr", 0.614, 0.1367, 0.9], ["O", 0.2185, 0.8396, 0.7868], ["Zr", 0.7838, 0.2227, 0.8129], ["O", 0.6176, 0.0648, 0.5735], ["O", 0.5467, 0.3265, 0.5683], ["Zr", 0.0392, 0.895, 0.8092], ["O", 0.1266, 0.623, 0.9835], ["O", 0.2231, 0.2118, 0.8837], ["O", 0.7232, 0.9435, 0.6998], ["O", 0.4225, 0.4473, 0.6441], ["Hf", 0.3871, 0.551, 0.7193], ["O", 0.0504, 0.1672, 0.6937], ["N", 0.7526, 0.0568, 0.7768], ["O", 0.6898, 0.3856, 0.7951], ["O", 0.5543, 0.0369, 0.4921], ["O", 0.7533, 0.5416, 0.5959], ["Zr", 0.7213, 0.7261, 0.5783], ["O", 0.6432, 0.3915, 0.6599], ["O", 0.1552, 0.2756, 0.7699], ["O", 0.2867, 0.6041, 0.585], ["Hf", 0.3069, 0.0128, 0.6326], ["O", 0.9832, 0.9439, 0.6663], ["O", 0.0249, 0.0685, 0.7776], ["O", 0.2653, 0.0118, 0.7048], ["O", 0.7065, 0.3389, 0.9051], ["O", 0.7261, 0.7449, 0.7659], ["Hf", 0.1104, 0.1737, 0.8282], ["O", 0.0025, 0.2222, 0.9522], ["N", 0.5267, 0.9035, 0.7534], ["O", 0.7304, 0.1917, 0.5016], ["Zr", 0.2328, 0.6755, 0.8276], ["O", 0.326, 0.607, 0.7763], ["O", 0.1673, 0.3728, 0.6863], ["O", 0.88, 0.3732, 0.4743], ["O", 0.9866, 0.6716, 0.6941], ["Zr", 0.3817, 0.7227, 0.6272], ["O", 0.2322, 0.3713, 0.5712], ["O", 0.9198, 0.9969, 0.4972], ["Hf", 0.7547, 0.0131, 0.5238], ["O", 0.8168, 0.5857, 0.819], ["O", 0.2793, 0.4593, 0.951], ["O", 0.9713, 0.4896, 0.7646], ["Zr", 0.0465, 0.7872, 0.6465], ["O", 0.7965, 0.9639, 0.9566], ["O", 0.4887, 0.6884, 0.6864], ["O", 0.4191, 0.1459, 0.7495], ["O", 0.6799, 0.823, 0.6335], ["Zr", 0.7325, 0.4082, 0.7224], ["Hf", 0.2455, 0.2025, 0.7159], ["Hf", 0.4909, 0.2842, 0.6746], ["O", 0.454, 0.0108, 0.8979], ["O", 0.2375, 0.7012, 0.4986], ["Hf", 0.8857, 0.2932, 0.9074], ["O", 0.567, 0.7626, 0.8301], ["O", 0.335, 0.2425, 0.5007], ["N", 0.9623, 0.2977, 0.8409], ["Hf", 0.217, 0.4667, 0.6294], ["O", 0.6864, 0.5414, 0.9698], ["O", 0.5585, 0.5168, 0.7513], ["Zr", 0.9747, 0.1168, 0.6237], ["O", 0.268, 0.616, 0.6729], ["O", 0.8195, 0.1279, 0.665], ["O", 0.906, 0.4849, 0.8976], ["O", 0.6086, 0.2656, 0.7294], ["N", 0.1305, 0.1342, 0.4851], ["O", 0.5151, 0.7396, 0.9489], ["Zr", 0.512, 0.8292, 0.8917], ["Hf", 0.6449, 0.7731, 0.7043], ["O", 0.1732, 0.5125, 0.8564], ["Zr", 0.4993, 0.3148, 0.7902], ["Hf", 0.6963, 0.0141, 0.6319], ["Zr", 0.1809, 0.1941, 0.552], ["O", 0.4616, 0.2658, 0.9376], ["O", 0.398, 0.3756, 0.8386], ["Hf", 0.7226, 0.537, 0.9072], ["O", 0.4167, 0.4941, 0.4972], ["N", 0.0797, 0.0023, 0.8633], ["Hf", 0.5769, 0.4725, 0.6028], ["O", 0.7981, 0.1424, 0.8773], ["O", 0.3815, 0.8776, 0.4697], ["O", 0.9361, 0.8613, 0.7497], ["O", 0.5809, 0.5379, 0.8657], ["O", 0.7567, 0.6047, 0.6993], ["N", 0.6257, 0.1259, 0.9715], ["O", 0.8619, 0.3749, 0.9861], ["Zr", 0.9062, 0.0389, 0.724], ["O", 0.9709, 0.7717, 0.9475], ["O", 0.6169, 0.6237, 0.4768], ["O", 0.539, 0.6518, 0.5895], ["Zr", 0.4942, 0.1722, 0.5367], ["Hf", 0.8879, 0.5603, 0.6447], ["Zr", 0.6028, 0.0654, 0.7328], ["Hf", 0.6999, 0.8954, 0.8109], ["Zr", 0.326, 0.3529, 0.8999], ["O", 0.3843, 0.3594, 0.7271], ["Zr", 0.259, 0.0005, 0.8886], ["O", 0.9004, 0.7322, 0.609], ["O", 0.5871, 0.1913, 0.8297], ["O", 0.6609, 0.9517, 0.8746], ["Zr", 0.2514, 0.5326, 0.5234], ["O", 0.3237, 0.809, 0.8721], ["O", 0.3683, 0.8738, 0.9907], ["Hf", 0.0171, 0.3441, 0.727], ["O", 0.4437, 0.8959, 0.6269], ["O", 0.8565, 0.2633, 0.7476], ["N", 0.7313, 0.8132, 0.5175], ["O", 0.0164, 0.2411, 0.58], ["Hf", 0.6382, 0.5952, 0.8084], ["O", 0.0801, 0.4946, 0.5018], ["O", 0.3561, 0.1072, 0.5736], ["O", 0.7326, 0.7273, 0.9031], ["Hf", 0.8512, 0.8571, 0.9085], ["O", 0.2161, 0.0167, 0.9523], ["O", 0.0549, 0.5419, 0.6214], ["O", 0.8907, 0.405, 0.6807]]}, "definitions": "The barrier for holes is the channel's valence edge less the insulator's, and that for electrons is the insulator's conduction edge less the channel's. By our own rule, the glass's valence edge passes over one filled level for every 20 anions, which in oxides usually puts it 0.2 to 0.7 eV under the highest, and with nitrogen can put it further. Its conduction edge passes over up to as many empty levels that are spread over fewer than ten atoms.", "run_times": ["r²SCAN and HSE06 on the channel's crystal in our DFT code (8 atoms): 26 s on 16 vCPUs (Intel Xeon).", "melt, quench and vibrations of the glass with PET-MAD, 6 runs (99 atoms): 913 to 2,389 s each on 4 vCPUs (AMD EPYC, Intel Xeon).", "r²SCAN relaxation of the glass in our DFT code, 6 runs (99 atoms): 178 to 610 s each on 16 vCPUs (Intel Xeon).", "levels of the glass in our DFT code, once with HSE06 and twice with dielectric-dependent PBE0, 6 runs (99 atoms): 324 to 1,142 s each on 16 vCPUs (AMD EPYC, Intel Xeon).", "melt and quench of the insulator on the channel with PET-MAD, 10 runs (214 atoms): 568 to 1,308 s each on 16 vCPUs (AMD EPYC, Intel Xeon).", "r²SCAN relaxation of the stack in our DFT code, 10 runs (214 atoms): 130 to 380 s each on 16 vCPUs (AMD EPYC, Intel Xeon)."]}